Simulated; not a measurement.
{"formula": "V3MoFe2", "space_group": "Cmmm", "property": "magnetocrystalline anisotropy and orbital moments", "method": {"name": "r²SCAN with spin–orbit coupling, in the projected form, by second variation, summed by tetrahedra, without the spins' canting", "program": "dft", "known_error": "On 20 ferromagnetic metals in our tests, given their measured structures and orders, it had the measured easy direction for 16 and the anisotropy constant within a factor of two for 10, but another order can reverse its sign. r²SCAN has no unique form for spins that can tilt. On 60 random magnets with small cells, in the DFT code but with smearing, older PAW data and coarser k-meshes, the spin–orbit part in its multicollinear form, which we trust less, differed from the projected form's by a median of 21%, and had the other sign for 6."}, "notes": ["The anisotropy is for 0 K, and includes the dipolar energy. We haven't tested the orbital moments against measurements.", "The remaining notes are on the crystal's structure and ground state.", "r²SCAN puts the magnetic metals Cr, Fe and Co too low in energy beside many of their compounds, so one that has been made can seem unstable, most of all where that element is among its competing phases.", "r²SCAN can give a metal moments that are too large, or that the real one lacks, and can choose the wrong order."], "caution": "Some of these results are doubtful; see the notes after them.", "values": {"anisotropy_constant_MJ_per_m3": 0.047, "anisotropy_energy_meV_per_magnetic_atom": 0.0047, "easy_axis": "b", "hard_axis": "c", "direction_is_clear_of_the_k_point_error": false, "spin_magnetisation_T": 0.2, "orbital_moments_μB": {"spins along b": {"V1": -0.027, "V2": -0.028, "Fe1": 0.049, "Fe2": 0.043, "Fe3": 0.047}, "spins along a": {"V1": -0.028, "V2": -0.027, "Fe1": 0.049, "Fe2": 0.043, "Fe3": 0.047}}}, "structure": {"cell": {"a": 4.231, "b": 12.687, "c": 5.922}, "sites": [["V", "4k", 0, 0, 0.2552], ["V", "8n", 0, 0.3345, 0.2543], ["Mo", "4i", 0, 0.1635, 0], ["Fe", "2b", 0.5, 0, 0], ["Fe", "2c", 0.5, 0, 0.5], ["Fe", "4j", 0, 0.1665, 0.5]], "relaxed_in": "r²SCAN", "starting_structure": "a calculated one from the Alexandria database"}, "ground_state": {"method": "r²SCAN", "program": "dft", "energy_above_hull_meV_per_atom": 46, "magnetic_order": "ferrimagnetic"}, "notes_on_the_results": {"notes": ["In the calculated order, spins are opposed in all of the Fe2–V2 pairs at 2.55 Å and in all of the Fe3–V1 pairs at 2.56 Å. An element's sites are numbered as they come in the structure. The real crystal's pattern can be another.", "Spin–orbit coupling is added to the collinear state by second variation. In r²SCAN the spin moments within atomic spheres are V1 −1.15, V2 −1.10, Mo 0.52, Fe1 2.48, Fe2 2.42, Fe3 2.48 μB. The magnetic atoms are taken to be those of V1, V2, Fe1, Fe2 and Fe3.", "The easiest direction comes out as b. Spins along a cost 0.0047 meV per magnetic atom more, and along c, the hardest, 0.0206. The barrier between the first two is K = 0.047 MJ/m³, to within about 0.029 from the k-points and how they are summed. K is too near its error, so which direction is easier isn't settled.", "In meV per magnetic atom, the energy along a less that along b is made of +0.0049 from spin–orbit coupling in second variation with smearing, +0.0001 from removing the smearing and −0.0004 from the dipolar fields between the atoms (without a sample's shape). Half the change in each element's spin–orbit energy is V −0.0002, Mo +0.0040, Fe +0.0009. That splits what two elements cause together equally between them, and would add up to the first part if second order were exact.", "Orbital moments are means over a site's atoms, projected on orthogonalised (Löwdin) atomic orbitals, in second variation, and positive where parallel to the atom's spin.", "The anisotropy field 2|K|/M would be 0.61 T and the hardness 1.24, but no field, magnetic hardness or energy product is given as a value, since K's sign isn't settled.", "The dipolar part is summed over the spin density of the run without spin–orbit coupling. It leaves out each atom's field on itself, taking an atom to be all the points that lie nearest to it.", "In its projected form, r²SCAN sees the spin density only along the direction that is being tested, so a tilt of the spins away from that direction has no exchange field. Symmetry lets the spins cant when they lie along some of these directions. The projected form leaves out the energy of that canting, which can exceed the whole anisotropy, and reverse its sign.", "The finest k-mesh has 2,400 points. The directions' energies are summed on it by tetrahedra, which have no smearing but converge more slowly with the k-mesh. The density, the spin and orbital moments and the elements' shares have a Gaussian smearing of 0.1 eV. The PAW data and the cutoff, of 561 eV, are the defaults of the DFT code."]}, "run_times": {"this_property": ["r²SCAN single point (12 atoms, 300 k-points, spin-polarised): 41 s on 8 vCPUs (Intel Xeon).", "NumPy and SciPy, dipolar sum over the spin density: 8 s on 8 vCPUs (Intel Xeon).", "r²SCAN single point with force-theorem magnetic anisotropy, continued from the converged state (12 atoms, 300 k-points, 2,400-point k-mesh for the non-self-consistent bands, spin-polarised): 8.7 min on 8 vCPUs (Intel Xeon).", "Together these used 76 vCPU-minutes."]}}